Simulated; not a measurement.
{"formula": "FeO", "space_group": "P2_1/m", "property": "sound speeds, the Debye temperature, and rough estimates of the thermal conductivity", "method": {"name": "Christoffel's equation for sound, starting from the crystal as relaxed in rVV10", "program": "VASP 6.6.1", "in_general": "The elastic constants, from strained cells in the ground state's own method, give the speeds and the Debye temperature. Cahill's model gives the conductivity of a glass, and Slack's formula a rough one for the crystal, with no scattering calculated and the anharmonicity guessed from Poisson's ratio. In our test on 51 measured crystals, with r²SCAN's elastic constants, Slack's was typically off by a factor of 2.6, either way. The ground state's own program gives the stresses. Our own scripts fit the elastic constants to them, and apply the published formulas.", "caveats": ["The ground state's runs didn't search the filling of the open d or f shell, so a state of lower energy, perhaps with a gap, may have been missed.", "Real wüstite lacks some of its Fe. This is ideal FeO, starting from the slightly rhombohedral cell that was measured at 10 K."]}, "caution": "Some of these results are doubtful; see the notes after them.", "values": {"longitudinal_sound_speed_of_a_polycrystal_in_km/s": null, "shear_sound_speed_of_a_polycrystal_in_km/s": null, "Debye_mean_of_the_sound_speeds_in_km/s": null, "highest_sound_speed_in_any_direction_in_km/s": null, "lowest_sound_speed_in_any_direction_in_km/s": null, "acoustic_impedance_of_a_polycrystal_in_MRayl": null, "Debye_temperature_from_the_elastic_constants_in_K": null, "least_lattice_thermal_conductivity_at_300_K_by_Cahill's_model_in_W/(m_K)": null, "lattice_thermal_conductivity_at_300_K_by_Slack's_formula_in_W/(m_K)": null}, "structure": {"cell": {"a": 3.046, "b": 2.952, "c": 4.423, "beta": 96.75}, "sites": [["Fe", "2e", 0.1972, 0.25, 0.2162], ["O", "2e", 0.2869, 0.25, 0.7255]], "relaxed_in": "rVV10", "starting_structure": "a measured one from the Crystallography Open Database"}, "notes_on_the_results": {"notes": ["Sound, from the elastic constants by VASP's rVV10: not settled, since a strained cell's calculation failed."]}, "run_times": {"this_calculation": ["The learned potential PET-OMat, finite-difference Hessian to precondition DFT's relaxation, 5 runs (8 atoms): 9 to 14 s each on 4 vCPUs (AMD EPYC), summing to 62 s.", "VASP, rVV10 relaxation in a fixed cell for the elastic constants, 4 runs (8 atoms, 4,048 k-points, spin-polarised, 3 steps): 1.9 to 2.6 h each on 16 vCPUs, summing to 8.6 h.", "VASP, rVV10 relaxation in a fixed cell for the elastic constants, unfinished (8 atoms, 4,048 k-points, spin-polarised): 8.3 h on 16 vCPUs (AMD EPYC).", "Together these used 271 vCPU-hours."]}}